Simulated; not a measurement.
{"formula": "Mn4Zn5", "space_group": "I4/mmm", "property": "optical response and colour of a metal", "method": {"name": "r²SCAN", "program": "dft", "known_error": "In our tests on 21 metals, its reflectance near 633 nm missed the measured one by 4 percentage points in the median, but by 19 to 28 in copper, TiN and AuAl₂, and in an earlier test by 38 in VN."}, "notes": ["The spectrum is that of independent particles, without local fields or spin–orbit coupling. The free electrons' damping isn't calculated, but taken as 0.1 eV. The transitions between bands are smeared by 0.1 eV, and their lifetimes, which would smooth peaks and dips, are left out.", "A reflectance is a flat surface's at normal incidence, and the colour is that of its mirror reflection in daylight. They and ε are means over polarisations. The film is free-standing and has that mean ε, and the sunlight is AM1.5G. The sphere is far smaller than the wavelength, and a value for a range is a mean over photon energy.", "These are the figures of the magnetic order that is given, and can change much with that order. The plasma energy and colour can be far off if the moments are false.", "The lowest plasmon is taken as the first energy at which ε₁ rises through zero with an ε₂ under 2, or under 5 if that zero is sharp. The strongest peak of energy loss can lie far higher. Over 8 eV ε₁ often grazes zero, so the plasmon can be many eV wide, and another zero could have counted. Its energy hasn't been tested against measurement.", "The remaining notes are on the crystal's structure and ground state.", "r²SCAN can give a metal moments that are too large, or that the real one lacks, and can choose the wrong order.", "r²SCAN's large moments on Mn made several metals' volumes over 5% too large in our tests."], "structure": {"cell": {"a": 8.143, "c": 3.826}, "sites": [["Mn", "8i", 0.331, 0, 0], ["Zn", "2a", 0, 0, 0], ["Zn", "8h", 0.3348, 0.3348, 0]], "relaxed_in": "r²SCAN", "starting_structure": "a calculated one from the Alexandria database"}, "values": {"unscreened_plasma_energy_of_free_electrons_eV": 4.3, "least_unscreened_plasma_energy_over_polarisations_eV": 3.85, "polarisation_of_plasmon_and_onset": "along c", "lowest_plasmon_eV": 13.3, "interband_onset_eV": null, "reflectance_percent": {"450 nm": 53, "550 nm": 52, "633 nm": 54, "650 nm": 55}, "permittivity_at_633_nm": {"ε1": 2.0, "ε2": 22}, "interband_ε2": {"0.5 eV": 42, "0.75 eV": 40, "1 eV": 34, "1.25 eV": 28, "1.5 eV": 24, "2 eV": 21, "3 eV": 17, "5 eV": 9.5}, "colour_CIELAB": {"L*": 77, "a*": 2, "b*": -1, "C*": 2}, "sunlight_absorbed_by_an_opaque_piece_percent": 42, "daylight_through_a_10_nm_film_percent": 21, "width_of_hyperbolic_range_eV": 0.0, "absorption_of_a_small_sphere_in_water_um2_per_um3": {"400 to 700 nm": 13, "700 to 1350 nm": 5.1}, "mean_interband_ε2_from_800_to_2500_nm": 33}, "ground_state": {"method": "r²SCAN", "program": "dft", "energy_above_hull_meV_per_atom": 20, "magnetic_order": "antiferromagnetic"}, "notes_on_the_results": {"notes": ["The free electrons' plasma energy is 4.30 eV (3.8 across c and 5.1 along c). The plasmon is given for light polarised along c, where the crystal conducts best. That polarisation's ε₁ first rises through zero at 2.11 eV, but with an ε₂ of 12 that is too damped to count as a plasmon. The lowest zero that is sharp, or has little loss, is the plasmon at 13.30 eV.", "For light polarised along c, the ε₂ of the transitions between bands is already over 1 at 0.3 eV, the lowest energy that is looked at, so no onset is given. A clear window, in which it stays under 1 just above the plasmon, is looked for only where the plasmon lies under 5 eV.", "At 633 nm, by axis, ε is 4.3 + 26i across c and −2.7 + 14i along c. Depending on the polarisation, it reflects 55% across c and 52% along c, a contrast of 4 points by the unrounded values.", "The absorption of a small sphere of it in water has no strong, clear peak between 0.5 and 5 eV, but rises to 58 μm² per μm³ by 5 eV. The sphere's plasmon needs ε₁ near −3.5 and a small ε₂.", "From 1.09 eV to 2.10 eV, ε₁ is negative for one polarisation and positive for another, and that is the widest of several such stretches. But to count as hyperbolic it has to be larger in size than ε₂ in both, and no such range is 0.05 eV wide. Within that stretch it comes nearest at 1.72 eV, where ε is 5.9 + 25i across c and −6.2 + 17i along c."]}, "run_times": {"this_property": ["r²SCAN single point with independent-particle optics (9 atoms, 648 k-points, 122 bands, k·p interpolation between the k-points, spin-polarised): 74 s on 16 vCPUs (AMD EPYC)."]}}